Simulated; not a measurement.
{"formula": "La2Au4Ga3Sb", "space_group": "P-4m2", "property": "Bader charges", "method": {"name": "r²SCAN, with Bader's analysis of the density", "program": "our DFT code", "known_error": "In our tests on over 100 crystals, our DFT code's and VASP's mean charges of an element differed by 0.01 e in the median, and by about 0.3 e at most, in perchlorates, where our DFT code's match a calculation with all the electrons."}, "notes": ["Sites are numbered by element in the order of the structure's list, and are given only where an element's atoms differ by 0.05 e or more.", "A Bader charge is not an oxidation state: in a salt it's usually smaller, and in an alloy it also counts how the atoms share the space.", "Our own script averages the atoms' charges, and gives any maximum of the density on a bond between two like atoms of a non-metal or metalloid to those atoms.", "Electrons between the atoms, as in an electride, count as an atom's unless the density has a maximum there.", "The values leave out spin–orbit coupling."], "values": {"mean_charges_e": {"La": 1.66, "Au": -1.06, "Ga": 0.3, "Sb": 0.01}, "charges_of_unlike_sites_e": {"Au1": -0.97, "Au2": -0.97, "Au3": -1.15, "Ga1": 0.23, "Ga2": 0.34}, "mean_basin_volumes_Å3": {"La": 22.9, "Au": 25.2, "Ga": 16.1, "Sb": 24.5}}, "structure": {"cell": {"a": 4.48, "c": 10.921}, "sites": [["La", "2g", 0, 0.5, 0.2367], ["Au", "1a", 0, 0, 0], ["Au", "1b", 0.5, 0.5, 0], ["Au", "2g", 0, 0.5, 0.6481], ["Ga", "1c", 0.5, 0.5, 0.5], ["Ga", "2g", 0, 0.5, 0.8771], ["Sb", "1d", 0, 0, 0.5]], "relaxed_in": "r²SCAN", "starting_structure": "a calculated one from the Alexandria database"}, "ground_state": {"method": "r²SCAN", "program": "our DFT code", "energy_above_hull_meV_per_atom": 59, "magnetic_order": "none"}, "run_times": {"this_property": ["Our DFT code, r²SCAN single point with Bader charges (10 atoms, 384 k-points): 48 s on 4 vCPUs (AMD EPYC)."]}}